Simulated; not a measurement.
{"formula": "MgZn2S3", "space_group": "Imm2", "property": "point defect", "of": {"defect": "interstitial S"}, "method": {"name": "r²SCAN supercell at one k-point, searched from several starting structures in PBEsol, corrected for its size, and set against HSE06's band edges", "program": "VASP 6.6.1, with our DFT code for the band edges and the permittivity, and pydefect 0.10.1 for the correction", "known_error": "This sort of defect wasn't checked systematically, but donors' levels deeper than 0.1 eV were 0.4 eV from measured ones on average, and anion vacancies' 0.6 eV; formation energies were 0.5 eV off for Schottky and Frenkel pairs, nearly all in halides, and a like calculation of neutral oxygen vacancies was 0.8 eV off."}, "notes": ["Charges from +2 to −2 were calculated, in a supercell of 48 atoms whose images lie 9.5 Å apart. There, at one mean-value k-point, away from Γ, VASP relaxed 18 defect structures with PBEsol, and then, with r²SCAN, the best at each charge that the defect held. A relaxation stops, often at its first step in the second functional, once it is predicted to gain under 4 meV more in the first or 8 meV in the second, and that gain is counted. One that runs out of steps may have up to 50 meV left. The size correction (after Kumagai and Oba) uses a static permittivity of 7.7 to 7.9 by axis.", "Only its likeliest places were calculated, so a lower one may have been missed. Only the nearest neighbours are listed, so longer bonds may be left out. HSE06 often makes so wide a gap too narrow, by a few tenths of an eV or, in the widest, by over 2 eV, so levels may lie further from one edge or both than is given, and one just inside the true gap may be missed. The edges' error also passes into the formation energies of charged states, and of those with a shallow or localised carrier.", "The remaining notes are on the crystal's structure and ground state.", "The gap in r²SCAN is typically 20 to 30% too narrow, by our tests."], "caution": "Some of these results are doubtful; see the notes after them.", "structure": {"cell": {"a": 3.869, "b": 11.63, "c": 5.489}, "sites": [["Mg", "2a", 0, 0, 0], ["Zn", "4d", 0, 0.3315, 0.001], ["S", "2b", 0, 0.5, 0.2335], ["S", "4d", 0, 0.1716, 0.2585]], "relaxed_in": "r²SCAN", "starting_structure": "a calculated one from the Alexandria database"}, "values": {"host_band_gap_eV": 3.69, "stable_charges": null, "transition_levels": [{"charges": "+2/0", "above_valence_band_eV": null, "below_conduction_band_eV": null}, {"charges": "0/-2", "above_valence_band_eV": 3.39, "below_conduction_band_eV": 0.3}], "formation_energy_with_fermi_level_at_valence_band_top_eV": {"+2": 1.08, "0": 1.79, "-2": 8.57}, "formation_energy_with_fermi_level_in_mid_gap_eV": 1.79, "growth_for_these_energies": {"favours_the_defect": "most", "chemical_potentials_from_elements_at_0_K_eV": {"S": 0.0}, "in_equilibrium_with": ["the phases into which the crystal would decompose, in its place", "elemental S"]}, "opposite_growth": {"chemical_potentials_from_elements_at_0_K_eV": {"S": -1.96}, "in_equilibrium_with": ["the phases into which the crystal would decompose, in its place", "elemental Zn", "solid ZnS from the Materials Project"], "adds_to_formation_energy_eV": 1.96}}, "ground_state": {"method": "r²SCAN", "program": "our DFT code", "energy_above_hull_meV_per_atom": 21, "magnetic_order": "none"}, "notes_on_the_results": {"notes": ["Aligned by the mean electrostatic potential, HSE06's valence-band top lies 0.46 eV below r²SCAN's, and its conduction-band bottom 0.14 eV above r²SCAN's, whose gap is 3.09 eV with the supercell's settings. Unless it is said below, a deep level stays put while those edges move, so its depth changes by that edge's shift.", "The level (0/−2) takes more than one electron at once (negative U), and there the charge −1 lies 0.37 eV higher with its hole self-trapped (and its self-interaction taken out).", "At a charge of −2, it has 2 Zn at 2.24 Å and 2 Mg at 2.32 Å. At a charge of 0, it has 1 S at 2.08 Å, 1 Zn at 2.27 Å and 2 Mg at 2.51 Å, and one S atom has moved 1.1 Å away from it. At a charge of +2, it has 2 S at 2.11 Å and 1 Zn at 2.32 Å, and one Zn atom has moved 1.2 Å away from it.", "These energies put the crystal 21 meV per atom above its competing phases of other formulas, which is within the functional's error, so it is taken as level with them, which narrows the chemical potentials' range or fixes them.", "The following capture's numbers are only for information, and aren't settled, since one of its two states is never stable. At a charge of −1 the defect can capture an electron from the conduction-band bottom, which frees 0.68 eV. The atoms then move, by 8.7 amu^½ Å in mass-weighted distance, and give 0.90 eV to phonons, which is more than that, so it gives off no light. Of that relaxation, 0.10 eV is the correction for the cell's size, mostly for the ions' polarisation beyond it. The motion and its forces are only those within the cell. By the forces that set off that motion, the phonons' mean energy is 34 meV, and so the Huang–Rhys factor is 26. The two states' parabolas cross 0.01 eV up, which is the classical barrier to capture without light. Any error in HSE06's gap passes into these energies. This capture is at the level (−1/−2), 3.02 eV above the valence-band top and 0.68 eV below the conduction-band bottom. That isn't among the levels above, since the state at a charge of −1 misses being stable by 0.37 eV where it comes nearest. In that state the hole traps itself. It is shared by two S, which close from 3.07 to 2.61 Å and hold 42% and 33% of its orbital.", "These further numbers aren't settled. A state at a charge of +1 isn't counted, since this method can't put a further, loosely held hole on the same footing as the trapped first one. If it is counted, then by r²SCAN's own states, at +2, +1, 0, −1 and −2, without the trapped one, (+2/+1) lies 0.29 eV above the valence-band top, and (+1/0) lies 0.42 eV above the valence-band top. With the Fermi level at (+2/0), the uncounted state at a charge of +1 lies 0.07 eV below the two that cross there. That leaves the list of stable charges and the level (+2/0) unsettled.", "The charge +1 came out stable among r²SCAN's own states, so the level that skips it may be false.", "These numbers aren't settled, and are only for information. The charges that came out stable are +2, 0 and −2. Counted from the valence-band top, the runs put the level (+2/0) at 0.35 eV.", "With the Fermi level at the valence-band top, the formation energy is 5.55 eV at a charge of −1. By these runs that charge is never stable.", "Another form of this crystal is 4 meV per atom lower, so this one may be unstable to a distortion that this supercell can't hold."]}, "run_times": {"this_property": ["Our DFT code, r²SCAN single point (6 atoms, 72 k-points): 8 s on 4 vCPUs (AMD EPYC).", "Our DFT code, HSE06 single point (6 atoms, 48 k-points): 18 s on 16 vCPUs (AMD EPYC).", "Our DFT code, r²SCAN single point with band energies (6 atoms, 144 k-points, bands at 4 k-points): 8 s on 4 vCPUs (AMD EPYC).", "Our DFT code, r²SCAN DFPT Γ-point phonons, permittivity and Born charges with their ground state (6 atoms, 72 k-points, further k-points of its own for the field's response): 30 s on 4 vCPUs (AMD EPYC).", "pydefect, finite-size charge corrections, 25 runs: 2 to 4 s each on 4 vCPUs, summing to 53 s.", "Its runs, timed or not, include those on the perfect crystal, and any on an element, but not those behind its hull of competing phases."]}}